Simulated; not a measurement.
{"formula": "Ca2Cu4AgGa3", "space_group": "P-4m2", "property": "optical response and colour of a metal", "method": {"name": "r²SCAN", "program": "dft", "known_error": "In our tests on 21 metals, its reflectance near 633 nm missed the measured one by 4 percentage points in the median, but by 19 to 28 in copper, TiN and AuAl₂, and in an earlier test by 38 in VN."}, "notes": ["The spectrum is that of independent particles, without local fields or spin–orbit coupling. The free electrons' damping isn't calculated, but taken as 0.1 eV. The transitions between bands are smeared by 0.1 eV, and their lifetimes, which would smooth peaks and dips, are left out.", "A reflectance is a flat surface's at normal incidence, and the colour is that of its mirror reflection in daylight. They and ε are means over polarisations. The film is free-standing and has that mean ε, and the sunlight is AM1.5G. The sphere is far smaller than the wavelength, and a value for a range is a mean over photon energy.", "r²SCAN puts the filled d bands of Cu too high, so any transitions from them begin too low, in a true metal by some tenths of an eV.", "The lowest plasmon is taken as the first energy at which ε₁ rises through zero with an ε₂ under 2, or under 5 if that zero is sharp. The strongest peak of energy loss can lie far higher. Over 8 eV ε₁ often grazes zero, so the plasmon can be many eV wide, and another zero could have counted. Its energy hasn't been tested against measurement."], "structure": {"cell": {"a": 4.18, "c": 10.213}, "sites": [["Ca", "2g", 0, 0.5, 0.2435], ["Cu", "1a", 0, 0, 0], ["Cu", "1b", 0.5, 0.5, 0], ["Cu", "2g", 0, 0.5, 0.6436], ["Ag", "1c", 0.5, 0.5, 0.5], ["Ga", "1d", 0, 0, 0.5], ["Ga", "2g", 0, 0.5, 0.8789]], "relaxed_in": "r²SCAN", "starting_structure": "a calculated one from the Alexandria database"}, "values": {"unscreened_plasma_energy_of_free_electrons_eV": 5.89, "least_unscreened_plasma_energy_over_polarisations_eV": 4.94, "polarisation_of_plasmon_and_onset": "across c", "lowest_plasmon_eV": 12.0, "interband_onset_eV": null, "reflectance_percent": {"450 nm": 63, "550 nm": 72, "633 nm": 78, "650 nm": 79}, "permittivity_at_633_nm": {"ε1": -15, "ε2": 8.9}, "interband_ε2": {"0.5 eV": 96, "0.75 eV": 47, "1 eV": 30, "1.25 eV": 29, "1.5 eV": 18, "2 eV": 8.4, "3 eV": 5.0, "5 eV": 5.1}, "plasmonic_quality_−ε1/ε2_at_633_nm": 1.6, "colour_CIELAB": {"L*": 89, "a*": -2, "b*": 8, "C*": 8}, "sunlight_absorbed_by_an_opaque_piece_percent": 24, "daylight_through_a_10_nm_film_percent": 38, "width_of_hyperbolic_range_eV": 0.0, "absorption_of_a_small_sphere_in_water_um2_per_um3": {"400 to 700 nm": 31, "700 to 1350 nm": 2.9}, "mean_interband_ε2_from_800_to_2500_nm": 39}, "ground_state": {"method": "r²SCAN", "program": "dft", "energy_above_hull_meV_per_atom": 58, "magnetic_order": "none"}, "notes_on_the_results": {"notes": ["The free electrons' plasma energy is 5.89 eV (6.3 across c and 4.9 along c). The plasmon is given for light polarised across c, where the crystal conducts best. With the transitions between bands, the lowest plasmon lies at 12.00 eV, where that polarisation's ε₁ rises through zero and ε₂, with the free electrons' part, is 0.82.", "Up to 8 eV, the mean ε₂ of the transitions between bands has a local peak of 6.1 at 4.1 eV. For light polarised across c, the ε₂ of the transitions between bands is already over 1 at 0.3 eV, the lowest energy that is looked at, so no onset is given. A clear window, in which it stays under 1 just above the plasmon, is looked for only where the plasmon lies under 5 eV.", "At 633 nm, by axis, ε is −13 + 10i across c and −18 + 6.7i along c. Depending on the polarisation, it reflects 74% across c and 86% along c, a contrast of 12 points.", "Between 0.5 and 5 eV, a small sphere of it in water absorbs with its most prominent peak at 3.32 eV, where its cross-section for each volume is 69 μm² per μm³ and ε is −1.5 + 3.8i for the polarisation that absorbs most. By 5 eV that cross-section has risen further, to 92. The sphere's plasmon needs ε₁ near −3.5 and a small ε₂.", "From 3.49 eV to 3.96 eV, ε₁ is negative for one polarisation and positive for another. But to count as hyperbolic it has to be larger in size than ε₂ in both, and no such range is 0.05 eV wide. Within that stretch it comes nearest at 3.64 eV, where ε is −1.8 + 5.3i across c and 1.4 + 5.1i along c."]}, "run_times": {"this_property": ["r²SCAN single point with independent-particle optics (10 atoms, 384 k-points, 192-point k-mesh for the optics, 144 bands, k·p interpolation between the k-points): 1.9 min on 4 vCPUs (AMD EPYC)."]}}